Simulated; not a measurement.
{"formula": "WPd5Au4", "space_group": "P4/mmm", "property": "relaxed structure and formation energy", "method": {"name": "r²SCAN", "program": "dft", "known_error": "On alloys and other crystals with few anions or none in our tests, it missed measured formation enthalpies by 0.05 eV per atom and volumes by 1.5% on average. Its competing phases and elements may have used any of our builds. Put on one zero, their energies agreed within 0.13 meV per atom in nine of ten, but about one magnetic run in fifty ended in another state."}, "notes": ["A learned potential took the relaxation's first steps, and DFT finished it. No distortion of lower symmetry was looked for, except any that an order of spins or orbitals brings, so the crystal may be unstable against one.", "The values with spin–orbit coupling rest on a further run, with no atom moved. All the others leave it out.", "The hull is built from a list of measured and predicted phases of these elements, in the same method. Most of those were relaxed by a learned potential and then loosely by DFT, which in a few left the potential's cell as it was.", "In our tests the cohesive energies of 22 transition metals missed by 0.4 eV per atom on average, and a compound carries its elements' errors in proportion.", "The states at the Fermi level are averaged over about 0.1 eV.", "A label such as Pd1 counts that element's sites, in the structure's order.", "The formation energy is relative to bcc W, fcc Pd (ferromagnetic in r²SCAN, unlike the real metal; the moments lower that metal by about 10 meV per Pd atom) and fcc Au.", "Our list of phases has no other structure of this formula, so none was compared."], "values": {"formation_energy_eV_per_atom": -0.078, "energy_above_hull_meV_per_atom": 22, "cohesive_energy_eV_per_atom": 4.29, "band_gap_eV": 0.0, "states_at_fermi_level_per_eV_per_atom": 0.48, "unenhanced_sommerfeld_coefficient_mJ_per_K2_per_mol_of_atoms": 1.14, "density_g_per_cm3": 15.67, "volume_Å3_per_atom": 15.93, "magnetic_order": "none", "formation_energy_with_spin_orbit_eV_per_atom": -0.083, "band_gap_with_spin_orbit_eV": 0.0, "states_at_fermi_level_with_spin_orbit_per_eV_per_atom": 0.51, "dimensions_of_bonding": 3, "is_polar": false, "nearest_neighbours_Å": {"W–Pd": 2.73, "Au–Au": 2.81, "Pd–Pd": 2.81}, "neighbours": {"W": "8 Pd at 2.73 Å and 4 W at 2.81 Å [cuboctahedron]", "Pd1": "4 Pd at 2.81 Å and 8 Au at 2.84 Å [cuboctahedron]", "Pd2": "4 W at 2.73 Å, 4 Pd at 2.81 Å and 4 Au at 2.90 Å [cuboctahedron]", "Pd3": "4 Pd at 2.81 Å and 8 Au at 2.84 Å [cuboctahedron]", "Au1": "4 Au at 2.81 Å and 8 Pd (4 at 2.84 and 4 at 2.90 Å) [cuboctahedron]", "Au2": "4 Au at 2.81 Å and 8 Pd at 2.84 Å [cuboctahedron]"}, "shortest_distances_of_other_pairs_Å": {"W–Au": 3.98}, "lowest_mixture_of_other_formulas": [{"formula": "PdAu", "space_group": "I4_1/amd", "share_of_atoms": 0.8, "formation_energy_eV_per_atom": -0.111, "structure_is_from": "our own calculations"}, {"formula": "WPd8", "space_group": "I4/mmm", "share_of_atoms": 0.113, "formation_energy_eV_per_atom": -0.107, "structure_is_from": "Alexandria"}, {"formula": "W", "share_of_atoms": 0.087}], "energy_above_that_mixture_meV_per_atom": 22}, "structure": {"cell": {"a": 2.813, "c": 20.133}, "sites": [["W", "1a", 0, 0, 0], ["Pd", "1d", 0.5, 0.5, 0.5], ["Pd", "2h", 0.5, 0.5, 0.0928], ["Pd", "2h", 0.5, 0.5, 0.2982], ["Au", "2g", 0, 0, 0.1979], ["Au", "2g", 0, 0, 0.3993]], "relaxed_in": "r²SCAN", "before_relaxation": {"source": "a calculated one from the Alexandria database", "space_group": "P4/mmm", "cell": {"a": 2.839, "c": 20.342}, "sites": [["W", "1a", 0, 0, 0], ["Pd", "1d", 0.5, 0.5, 0.5], ["Pd", "2h", 0.5, 0.5, 0.0919], ["Pd", "2h", 0.5, 0.5, 0.2976], ["Au", "2g", 0, 0, 0.197], ["Au", "2g", 0, 0, 0.3989]]}}, "notes_on_the_results": {"notes": ["No lower state came from starting with parallel or opposed spins."]}, "run_times": {"relaxation_and_ground_state": ["The learned potential PET-MAD, first guess at the structure, which DFT may not use (10 atoms): 16 s on 4 vCPUs (Intel Xeon).", "r²SCAN single point, 11 runs: from 10 s (10 atoms, 200 k-points, light settings) to 34 s (20 atoms, 98 k-points, spin-polarised, light settings) on 4 vCPUs, summing to 3.1 min.", "r²SCAN single point, 3 runs (20 atoms, spin-polarised, light settings): from 12 s (121 k-points) to 27 s (100 k-points) on 16 vCPUs, summing to 57 s.", "r²SCAN relaxation (10 atoms, 242 k-points, 5 steps): 22 s on 4 vCPUs (Intel Xeon).", "r²SCAN single point with band energies (10 atoms, 288 k-points, bands at 155 k-points): 13 s on 16 vCPUs (AMD EPYC).", "r²SCAN single point with density of states (10 atoms, 100 k-points, 800-point k-mesh for the density of states): 18 s on 4 vCPUs (Intel Xeon).", "r²SCAN+SOC single point with density of states (10 atoms, 100 k-points, 800-point k-mesh for the density of states): 27 s on 16 vCPUs (AMD EPYC).", "Together these used 42 vCPU-minutes."]}}